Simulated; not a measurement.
{"formula": "La4Sn5Ge2", "space_group": "P2/m", "property": "plasma frequency and Fermi velocity", "method": {"name": "r²SCAN", "program": "The DFT code and BoltzTraP2 26.3.1", "known_error": "In our tests on 28 metals, its plasma frequencies missed the measured ones by 13% in the median and were mostly too high, most of all in the magnets Fe and FeSn, at 1.7 and 2.6 times the measured."}, "notes": ["BoltzTraP2 interpolated the bands from 1368 irreducible k-points. The sums over the Fermi surface are at 300 K, without spin–orbit coupling. The plasma frequency is Drude's, unscreened. All electrons are taken to have one mean free path λ, which isn't calculated. Correlations that make electrons heavier are left out."], "values": {"plasma_frequency_eV": 3.1, "rms_fermi_velocity_1e5_m_per_s": 5.3, "resistivity_times_mean_free_path_1e-16_ohm_m2": 28.9, "lowest_plasma_frequency_eV": 2.55, "highest_plasma_frequency_eV": 3.96, "resistivity_times_mean_free_path_along_best_axis_1e-16_ohm_m2": 19.5, "resistivity_times_mean_free_path_along_worst_axis_1e-16_ohm_m2": 38.6}, "structure": {"cell": {"a": 7.693, "b": 4.556, "c": 8.988, "beta": 93.37}, "sites": [["La", "2m", 0.2637, 0, 0.6028], ["La", "2m", 0.2778, 0, 0.1382], ["Sn", "1b", 0, 0.5, 0], ["Sn", "2n", 0.0487, 0.5, 0.3419], ["Sn", "2n", 0.366, 0.5, 0.8703], ["Ge", "2n", 0.4114, 0.5, 0.3763]], "relaxed_in": "r²SCAN", "starting_structure": "a calculated one from the Alexandria database"}, "ground_state": {"method": "r²SCAN", "program": "dft", "energy_above_hull_meV_per_atom": 10, "magnetic_order": "none"}, "notes_on_the_results": {"notes": ["The plasma frequency is 3.96 eV at 13° from c, 2.57 at 13° from the normal to the bc plane and 2.55 along b, with a root mean square of 3.10. On their own k-mesh, these sums have 0.37 states per eV and atom at the Fermi level.", "The resistivity times λ is 19.5 × 10⁻¹⁶ Ω m² at 15° from c, 37.6 at 15° from the normal to the bc plane and 38.6 along b, with a harmonic mean of 28.9."]}, "run_times": {"this_property": ["r²SCAN single point with band energies, 7 runs (11 atoms, 144 k-points): from 15 s (bands at 72 k-points) to 75 s (bands at 1,368 k-points) on 16 vCPUs (AMD EPYC), summing to 3.6 min.", "BoltzTraP2, band interpolation and Boltzmann transport, 4 runs (11 atoms, 6 bands): from 3 s (72 irreducible k-points) to 13 s (1,368 irreducible k-points) on 4 vCPUs (AMD EPYC), summing to 23 s.", "Together these used 59 vCPU-minutes."]}}